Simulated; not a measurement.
{"formula": "Cr3Te4", "space_group": "C2/m", "property": "vacancy", "of": {"defect": "Cr vacancy", "site": ["Cr", "2a", 0, 0, 0], "charge": 0}, "method": {"name": "r²SCAN+rVV10 supercell, relaxed in a fixed cell", "program": "dft", "known_error": "In 25 pure metals the vacancy's energy was 0.3 eV from the measured one on average and up to 1.1 eV off; no alloy or metallic compound was checked, and of magnetic compounds only two oxides, whose O vacancies were 0.3 and 0.9 eV too high."}, "notes": ["It is in a ferromagnetic supercell of 56 atoms that repeats every 10.6 Å.", "In the compound the chemical potential of Cr is at most its element's, and wherever it is lower, the vacancy costs less by as much.", "An element's sites are numbered in the order in which the structure lists them.", "The values leave out spin–orbit coupling.", "The remaining notes are on the crystal's structure and ground state.", "r²SCAN+rVV10 can give a metal moments that are too large, or that the real one lacks, and can choose the wrong order.", "r²SCAN's large moments on Cr made several metals' volumes over 5% too large in our tests."], "structure": {"cell": {"a": 14.118, "b": 3.978, "c": 6.936, "beta": 118.01}, "sites": [["Cr", "2a", 0, 0, 0], ["Cr", "4i", 0.2592, 0, 0.2778], ["Te", "4i", 0.1209, 0, 0.4532], ["Te", "4i", 0.367, 0, 0.0267]], "relaxed_in": "r²SCAN+rVV10", "starting_structure": "a calculated one from the Materials Project"}, "values": {"formation_energy_with_its_atom_put_in_its_element_eV": 0.47, "the_same_with_no_atom_moved_eV": 0.62, "element_as": "antiferromagnetic bcc Cr (space group Im-3m)", "change_of_net_moment_muB": -5.9}, "ground_state": {"method": "r²SCAN+rVV10", "program": "dft", "energy_above_hull_meV_per_atom": 0, "magnetic_order": "ferromagnetic"}, "notes_on_the_results": {"notes": ["Of the sites that DFT relaxed, the cheapest is Cr1.", "Relaxing moves the nearest atoms: 6 Te by 0.01 Å outwards on average; 2 Cr by 0.11 Å inwards.", "A learned potential (PET-OMat) gave DFT its first guesses, and found no other low minimum by pushing the atoms around this vacancy. Also relaxed: Cr2, 0.65 eV higher (its largest move is Te's 0.16 Å). That comparison is only on the relaxation's coarser k-points."]}, "run_times": {"this_property": ["The learned potential PET-OMat, relaxations of a supercell with a vacancy (55 atoms, 2 defect positions): 56 s on 16 vCPUs (AMD EPYC).", "r²SCAN+rVV10 relaxation in a fixed cell, 3 runs (18 k-points, spin-polarised, 4 steps): from 63 s to 2.4 min (both of those: 55 atoms) on 16 vCPUs (AMD EPYC), summing to 4.7 min.", "r²SCAN+rVV10 single point, 4 runs (spin-polarised): from 64 s (7 atoms, 1,080 k-points) to 3.1 min (55 atoms, 135 k-points) on 16 vCPUs (AMD EPYC), summing to 6.9 min.", "r²SCAN+rVV10 single point (7 atoms, 144 k-points, spin-polarised): 29 s on 4 vCPUs (AMD EPYC).", "Together these used 3.4 vCPU-hours.", "Its runs, timed or not, include those on the perfect crystal, but not any shared ones behind its element's energy."]}}